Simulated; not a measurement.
{"material": "amorphous Ti₀.₈Si₀.₂O₂ on 4H-SiC", "family": "amorphous insulators on GaN and silicon carbide", "design": {"channel": "4H-SiC", "host": "Ti", "guest": "Si", "share": 0.2, "nitrogen": 0}, "what": "one cell of amorphous Ti₀.₈Si₀.₂O₂", "formula": "Ti28O70Si7", "method": "Quenched from the melt with the learned potential PET-MAD, which also gave the vibrations, and relaxed with its cell in r²SCAN (our DFT code). The gap with vibrations is from one snapshot, so its difference from the gap at rest is noisy. A gap is at Γ. It passes over one filled level for every 20 anions, and up to as many empty ones that are spread over fewer than ten atoms. The number of empty levels that are passed over is 1 in r²SCAN, 1 in HSE06, and in dielectric-dependent PBE0 1 at rest and 0 in the snapshot. So those four gaps may not all end on the same level. With no empty level passed over in each, and the same filled ones, the gaps would be 3.63, 4.90, 5.91 and 5.56 eV. Our DFT code is version 0.2.0, and VASP is version 6.6.1, in our patched build r10. PET-MAD gives forces in two ways, as the gradient of its energy and by a quicker direct prediction, which needn't agree with it. This cell was quenched with the gradient, and the glasses in the method's own check against measurements with the direct forces. The optical permittivity is from r²SCAN in VASP.", "check_against_measurements": {"summary": "Barriers for holes were compared with 18 photoemission values from three groups, mostly of simple oxides on GaN. A change of insulator within one group's values was 0.63 eV off, against 1.03 eV for predicting no change, but among the metal oxides alone it was hardly better than predicting no change. Barriers for electrons failed the same check (1.6 eV off, no better than no change), and oxynitrides, the interface's own dipole and the other properties are unchecked.", "properties": {"barrier for holes": {"bar": "missed, with an error in a change of 0.63 eV, where 0.5 was allowed and predicting no change gives 1.03", "least_change_taken_as_resolved": "0.65 eV"}}, "failed": {"barrier for electrons": "an error in a change of 1.63 eV, against a bar of 0.50 and 1.60 for predicting no change"}}, "known_limit": "Against 12 measured cases on GaN and SiC, ten of this method's conduction edges were within about 0.8 eV, as often high as low. MgO's was about 3 eV too low, and that of an oxide of Al and Ti 1.5 eV too high. So a change in the barrier for electrons between insulators was no better than predicting none.", "caveats": ["By our own rule, a cell is partly crystallised if its cations' strongest Bragg peak is over half a perfect crystal's. Glassy ones have 0.15 to 0.4 of it, and some lie between.", "The hybrid's gaps of these glasses can miss those of real films by about 2 eV either way. Silica's is 9.9 eV against a measured 8.9 (Afanas'ev and Stesmans, 2000), and MgO's barriers on GaN are 2.3 eV for holes and 0.1 for electrons, against a measured 1.2 and 2.8 (Supardan and colleagues, 2019)."], "quench_ps": 14.4, "partly_crystallised": false, "density_g_cm3": 2.764, "optical_permittivity_zz": 3.656, "gap_ev": {"r2scan": 3.736, "hse06": 4.959, "dielectric_dependent_pbe0": 5.965, "dielectric_dependent_pbe0_with_vibrations": 5.565}, "cations": {"Si": {"anions_around": 4.0, "median_bond_angstrom": 1.628}, "Ti": {"anions_around": 4.75, "median_bond_angstrom": 1.835}}, "largest_force_left_ev_angstrom": 0.049, "structure_from_learned_potential": {"lattice_angstrom": [[11.871, 0.0, 0.0], [0.0, 11.871, 0.0], [0.0, 0.0, 11.871]], "sites_fractional": [["O", 0.0707, 0.2512, 0.4994], ["Si", 0.1549, 0.1625, 0.5595], ["Ti", 0.3313, 0.9977, 0.444], ["O", 0.4828, 0.7984, 0.0786], ["Ti", 0.6817, 0.8534, 0.7618], ["Ti", 0.9377, 0.0575, 0.118], ["O", 0.9598, 0.9957, 0.9798], ["O", 0.5396, 0.3937, 0.8685], ["O", 0.4823, 0.7074, 0.2725], ["O", 0.8633, 0.2877, 0.3756], ["O", 0.2959, 0.3871, 0.0638], ["O", 0.7307, 0.9697, 0.8522], ["O", 0.9723, 0.2049, 0.103], ["Ti", 0.3077, 0.6719, 0.2694], ["O", 0.7375, 0.4651, 0.4569], ["Ti", 0.7586, 0.4661, 0.6217], ["Si", 0.7121, 0.708, 0.5192], ["Ti", 0.7138, 0.3844, 0.8957], ["Si", 0.5707, 0.7678, 0.1779], ["Ti", 0.1993, 0.5017, 0.0406], ["O", 0.4824, 0.8431, 0.4441], ["O", 0.4411, 0.602, 0.9579], ["O", 0.0605, 0.4447, 0.0518], ["O", 0.2557, 0.1263, 0.4773], ["O", 0.5854, 0.9869, 0.675], ["Ti", 0.6768, 0.0159, 0.1787], ["Ti", 0.8942, 0.6613, 0.8513], ["O", 0.6295, 0.375, 0.6338], ["O", 0.3712, 0.6336, 0.4289], ["Ti", 0.7632, 0.5674, 0.1002], ["O", 0.4706, 0.1925, 0.6979], ["O", 0.9299, 0.9548, 0.7152], ["O", 0.8788, 0.1322, 0.582], ["O", 0.1472, 0.9623, 0.8345], ["O", 0.0025, 0.5779, 0.7741], ["Ti", 0.2842, 0.9736, 0.894], ["O", 0.883, 0.3785, 0.608], ["Ti", 0.2973, 0.8336, 0.6731], ["Ti", 0.1496, 0.607, 0.7602], ["O", 0.3859, 0.7251, 0.6298], ["O", 0.3431, 0.3405, 0.8376], ["O", 0.2651, 0.8949, 0.5363], ["O", 0.661, 0.675, 0.1403], ["Ti", 0.9993, 0.9234, 0.8516], ["Ti", 0.5802, 0.9453, 0.5181], ["O", 0.5944, 0.6527, 0.4684], ["O", 0.5707, 0.7895, 0.8405], ["O", 0.227, 0.5467, 0.8889], ["O", 0.633, 0.8728, 0.2355], ["Ti", 0.225, 0.2421, 0.82], ["O", 0.4291, 0.5471, 0.7306], ["O", 0.7875, 0.7498, 0.7873], ["O", 0.5395, 0.2561, 0.4514], ["O", 0.3393, 0.8231, 0.8683], ["O", 0.9905, 0.7765, 0.8849], ["Ti", 0.5047, 0.3116, 0.5857], ["O", 0.7567, 0.4812, 0.7857], ["Ti", 0.5452, 0.2556, 0.2995], ["Ti", 0.8172, 0.9107, 0.3815], ["O", 0.4068, 0.4247, 0.5514], ["O", 0.3122, 0.0011, 0.2918], ["O", 0.5158, 0.074, 0.8636], ["Ti", 0.9917, 0.3141, 0.9977], ["O", 0.651, 0.2273, 0.8989], ["O", 0.0947, 0.2704, 0.8922], ["O", 0.8391, 0.9794, 0.2393], ["O", 0.647, 0.3577, 0.2605], ["O", 0.7742, 0.0894, 0.0682], ["O", 0.6996, 0.9891, 0.4359], ["O", 0.2032, 0.2199, 0.6731], ["Si", 0.3497, 0.2729, 0.1182], ["Ti", 0.4572, 0.7516, 0.9354], ["Ti", 0.7756, 0.4071, 0.3287], ["O", 0.8581, 0.3339, 0.9339], ["O", 0.5906, 1.0, 0.054], ["O", 0.4103, 0.2957, 0.2374], ["O", 0.6015, 0.122, 0.2538], ["O", 0.4685, 0.0456, 0.4998], ["O", 0.1736, 0.7507, 0.7212], ["O", 0.8306, 0.5069, 0.2217], ["O", 0.252, 0.1799, 0.1335], ["O", 0.6881, 0.4611, 0.0241], ["O", 0.6686, 0.816, 0.5963], ["Ti", 0.223, 0.0332, 0.1715], ["Si", 0.4855, 0.7111, 0.4146], ["Si", 0.9523, 0.0172, 0.5958], ["Ti", 0.3572, 0.565, 0.5917], ["O", 0.2351, 0.7847, 0.2868], ["O", 0.2684, 0.961, 0.0437], ["O", 0.2371, 0.5944, 0.1554], ["O", 0.9232, 0.9397, 0.4858], ["O", 0.3672, 0.9808, 0.7269], ["O", 0.0721, 0.0166, 0.1869], ["Ti", 0.9197, 0.2645, 0.5145], ["Si", 0.481, 0.0572, 0.7309], ["O", 0.7759, 0.6206, 0.5983], ["O", 0.4485, 0.237, 0.0287], ["Ti", 0.4127, 0.4855, 0.8611], ["O", 0.0844, 0.0503, 0.5934], ["Ti", 0.4835, 0.2409, 0.8822], ["Ti", 0.671, 0.072, 0.9463], ["O", 0.781, 0.763, 0.4137], ["O", 0.8585, 0.6182, 0.9919], ["O", 0.2151, 0.5414, 0.6351], ["O", 0.3056, 0.131, 0.8826]]}, "structure_after_r2scan": {"lattice_angstrom": [[11.533, -0.237, -0.191], [-0.237, 11.777, 0.391], [-0.191, 0.391, 11.772]], "sites_fractional": [["O", 0.0482, 0.2597, 0.4831], ["Si", 0.1489, 0.1833, 0.5447], ["Ti", 0.3267, 0.0262, 0.4379], ["O", 0.4838, 0.7925, 0.0838], ["Ti", 0.6913, 0.8646, 0.7731], ["Ti", 0.9475, 0.0167, 0.1098], ["O", 0.9414, 0.9271, 0.9872], ["O", 0.5334, 0.3943, 0.8761], ["O", 0.5049, 0.6984, 0.2811], ["O", 0.8223, 0.2991, 0.387], ["O", 0.2969, 0.3774, 0.0616], ["O", 0.7275, 0.9834, 0.8574], ["O", 0.9952, 0.1638, 0.0785], ["Ti", 0.3225, 0.6825, 0.2524], ["O", 0.7659, 0.5066, 0.4742], ["Ti", 0.7687, 0.4677, 0.6328], ["Si", 0.7149, 0.7119, 0.5461], ["Ti", 0.7062, 0.3822, 0.9129], ["Si", 0.5858, 0.7669, 0.1793], ["Ti", 0.1989, 0.4939, 0.0453], ["O", 0.5018, 0.8452, 0.4393], ["O", 0.4384, 0.5998, 0.9644], ["O", 0.0606, 0.4228, 0.0596], ["O", 0.2458, 0.1531, 0.4583], ["O", 0.5836, 0.9895, 0.6779], ["Ti", 0.6833, 0.0296, 0.1864], ["Ti", 0.8718, 0.6287, 0.8249], ["O", 0.6298, 0.3903, 0.6386], ["O", 0.3632, 0.6473, 0.4234], ["Ti", 0.7683, 0.5663, 0.0978], ["O", 0.4693, 0.1976, 0.694], ["O", 0.9302, 0.942, 0.7162], ["O", 0.8687, 0.1203, 0.5825], ["O", 0.1311, 0.9409, 0.8494], ["O", 0.9853, 0.5542, 0.7489], ["Ti", 0.2799, 0.9689, 0.8814], ["O", 0.8753, 0.3599, 0.6307], ["Ti", 0.2879, 0.8397, 0.6546], ["Ti", 0.1248, 0.623, 0.7702], ["O", 0.3825, 0.7345, 0.6223], ["O", 0.3342, 0.3451, 0.8307], ["O", 0.2578, 0.9054, 0.5123], ["O", 0.676, 0.6819, 0.1331], ["Ti", 0.9832, 0.8719, 0.8543], ["Ti", 0.5859, 0.9511, 0.5179], ["O", 0.5902, 0.6505, 0.5022], ["O", 0.5795, 0.7868, 0.8487], ["O", 0.2157, 0.5495, 0.8944], ["O", 0.6484, 0.8738, 0.2359], ["Ti", 0.2103, 0.2511, 0.7995], ["O", 0.4399, 0.5569, 0.7335], ["O", 0.8152, 0.7765, 0.8176], ["O", 0.5395, 0.2686, 0.4552], ["O", 0.3367, 0.8184, 0.8577], ["O", 0.0218, 0.7198, 0.8625], ["Ti", 0.4981, 0.3252, 0.5834], ["O", 0.7632, 0.489, 0.803], ["Ti", 0.5554, 0.2711, 0.3021], ["Ti", 0.8233, 0.9075, 0.3868], ["O", 0.3968, 0.4343, 0.5536], ["O", 0.3358, 0.0116, 0.2894], ["O", 0.5001, 0.0651, 0.8631], ["Ti", 0.994, 0.2956, 0.993], ["O", 0.6394, 0.2269, 0.898], ["O", 0.0778, 0.2766, 0.868], ["O", 0.8535, 0.9743, 0.2425], ["O", 0.6289, 0.4093, 0.2795], ["O", 0.7804, 0.0805, 0.065], ["O", 0.7075, 0.9932, 0.4282], ["O", 0.2057, 0.2531, 0.6472], ["Si", 0.3437, 0.2554, 0.1159], ["Ti", 0.4554, 0.7514, 0.9373], ["Ti", 0.771, 0.4394, 0.3432], ["O", 0.8473, 0.3195, 0.9514], ["O", 0.5775, 0.0184, 0.0711], ["O", 0.4121, 0.2762, 0.2351], ["O", 0.6333, 0.1539, 0.253], ["O", 0.4733, 0.0531, 0.497], ["O", 0.1565, 0.7623, 0.6924], ["O", 0.8463, 0.5182, 0.2261], ["O", 0.2443, 0.1565, 0.1263], ["O", 0.6832, 0.4485, 0.043], ["O", 0.6785, 0.8262, 0.6096], ["Ti", 0.2395, 0.9995, 0.1644], ["Si", 0.492, 0.7116, 0.4216], ["Si", 0.9568, 0.015, 0.5997], ["Ti", 0.348, 0.575, 0.5998], ["O", 0.2662, 0.8081, 0.2294], ["O", 0.2967, 0.9562, 0.032], ["O", 0.2447, 0.587, 0.1597], ["O", 0.9377, 0.9414, 0.4874], ["O", 0.3542, 0.9871, 0.7117], ["O", 0.0851, 0.9731, 0.178], ["Ti", 0.8981, 0.263, 0.521], ["Si", 0.4772, 0.0588, 0.725], ["O", 0.7834, 0.6346, 0.6423], ["O", 0.4394, 0.2226, 0.025], ["Ti", 0.4088, 0.4891, 0.8637], ["O", 0.0891, 0.0668, 0.6033], ["Ti", 0.4654, 0.2363, 0.8777], ["Ti", 0.6625, 0.0754, 0.9515], ["O", 0.783, 0.7589, 0.4327], ["O", 0.8597, 0.6004, 0.9786], ["O", 0.2108, 0.5508, 0.6564], ["O", 0.2902, 0.1337, 0.8601]]}, "run_times": ["r²SCAN and HSE06 on the channel's crystal in our DFT code (8 atoms): 8 s on 16 vCPUs (Intel Xeon).", "melt and quench of the insulator on the channel with PET-MAD, 10 runs (285 atoms): 580 to 1,775 s each on 16 vCPUs (AMD EPYC, Intel Xeon).", "r²SCAN relaxation of the stack in our DFT code, 10 runs (381 atoms): 153 to 373 s each on 16 vCPUs (AMD EPYC, Intel Xeon).", "melt, quench and vibrations of the glass with PET-MAD, on its energy's gradient, 6 runs (105 atoms): 3,309 to 5,382 s each on 4 vCPUs (AMD EPYC, Intel Xeon).", "r²SCAN relaxation of the glass in our DFT code, 6 runs (105 atoms): 160 to 700 s each on 16 vCPUs (AMD EPYC).", "levels of the glass in our DFT code, once with HSE06 and twice with dielectric-dependent PBE0, 6 runs (105 atoms): 289 to 649 s each on 16 vCPUs (AMD EPYC, Intel Xeon)."]}